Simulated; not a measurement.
{"formula": "Rb2SrCeO4", "space_group": "P2/m", "property": "band gap under pressure", "method": {"name": "r²SCAN, from cells of slightly less and more volume with the shape and atoms relaxed, at 0 K", "program": "dft", "known_error": "In our tests of r²SCAN on nine mostly stiff crystals without moments, the gap's dE/d ln V was on average 1.0 eV from the measured one and its dE/dP 7 meV per GPa, though a soft crystal's error per GPa can be many times that."}, "notes": ["The remaining notes are on the crystal's structure and ground state.", "The gap in r²SCAN is typically 20 to 30% too narrow, by our tests."], "caution": "Some of these results are doubtful; see the notes after them.", "values": {"gap_slope_with_pressure_meV_per_GPa": 3.2, "gap_slope_with_log_volume_eV": -0.22, "least_direct_gap_slope_with_log_volume_eV": -0.36, "hydrostatic_bulk_modulus_GPa": 69.2}, "structure": {"cell": {"a": 6.315, "b": 3.662, "c": 6.833, "beta": 108.12}, "sites": [["Rb", "1a", 0, 0, 0], ["Rb", "1e", 0.5, 0.5, 0], ["Sr", "1f", 0, 0.5, 0.5], ["Ce", "1g", 0.5, 0, 0.5], ["O", "2m", 0.2646, 0, 0.6787], ["O", "2n", 0.2931, 0.5, 0.3172]], "relaxed_in": "r²SCAN", "starting_structure": "a calculated one from the Alexandria database"}, "ground_state": {"method": "r²SCAN", "program": "dft", "energy_above_hull_meV_per_atom": 0, "band_gap_eV": 2.42, "magnetic_order": "none"}, "notes_on_the_results": {"notes": ["With 2% less and more volume (steps of 0.02 in ln V), and the shape and atoms relaxed, the pressure changes by +1.45 and −1.32 GPa, which is a bulk modulus of 69.2 GPa. Each 1% of volume changes a by 0.30%, b by 0.27% and c by 0.43%, and the angles too.", "The r²SCAN gap changes by +4 meV when squeezed and by −5 meV when stretched, so dE/d ln V is −0.22 eV and dE/dP is 3.2 meV per GPa.", "The least direct gap changes by +6 meV when squeezed and by −8 meV when stretched, so its dE/d ln V is −0.36 eV and its dE/dP is 5.2 meV per GPa.", "A slope of under 1 eV in the volume is within the method's error, so even its sign is unsure."]}, "run_times": {"this_property": ["r²SCAN relaxation in a fixed cell, 7 runs (8 atoms, 250 k-points): from 9 s (1 step) to 25 s (4 steps) on 16 vCPUs (Intel Xeon), summing to 2.0 min.", "r²SCAN single point with band energies, 3 runs (8 atoms): from 12 s (60 k-points, bands at 73 k-points) to 21 s (54 k-points, bands at 73 k-points) on 4 vCPUs (Intel Xeon), summing to 50 s.", "Together these used 35 vCPU-minutes."]}}